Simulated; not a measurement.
{"formula": "Ba3Ta4MoO15", "space_group": "P4/mbm", "property": "orbital make-up of the electronic states", "method": {"name": "r²SCAN+U (U = 2.7 eV on Mo), with Löwdin's projections of the states", "program": "our DFT code", "known_error": "In our tests on eleven compounds of Cr to Ni, VASP's U, which acts on other orbitals than our DFT code's, gave the d states 1 to 9 points more of the valence edge, in one made the lowest empty state another band's, and moved the d states' centre up by up to 0.4 eV and the anion's p down by up to 0.6 in the five where those were compared, while another choice of orbitals often changes a share by 10 to 60% of itself."}, "notes": ["Our DFT code projects the states on free atoms' orbitals, made orthogonal by Löwdin's method, and our own script averages over energy, so counts and shares are approximate.", "A shell's centre is the mean energy of the middle 80% of its filled states, over all its element's atoms, and its marks are the means around their 10% and 90% points. Its count includes its share of the bonds, so a formally empty shell has one too.", "What a shell has below the lowest energy that is counted, as in the 2s bands of N, O and F, is left out, so its count can be short.", "Energies are from the Fermi level, and states are counted down to −12 eV, or −17 for Ba 5p. A shell may have gaps between its marks, so its centre is a mean and needn't be a level. Weight in a distant band can pull a mark far out, and the centre too.", "The U lowers the filled states of the shell that it acts on and raises the empty ones, so these figures depend on its size.", "Densities of states are of both spins, and are converged to about 5%, except beside narrow peaks and in dips. Those at the Fermi level are averaged over about 0.1 eV, so beside a steep edge they take in its tail.", "The rest of the states lies in shells that aren't named, such as most elements' outer s, or in no orbital, as between the atoms. Most metals' empty p shells aren't projected on, so their neighbours' counts and shares take in part of that weight.", "The empty d shell of Ba is projected on for the shares, and not for the counts.", "The d shell of Ba is wide enough to take in part of the neighbours' states, so its weight at the Fermi level can be too high.", "These states are calculated without spin–orbit coupling, which would split Ba 5p and Ta 5d.", "The remaining notes are on the crystal's structure and ground state.", "r²SCAN+U can choose the wrong magnetic order, or give one to a crystal that really has none."], "caution": "The crystal's structure or ground state is in some doubt; see the notes after the results.", "values": {"filled_shells": {"Ba 5p": {"electrons_per_atom": 5.9, "centre_eV": -12.85, "lower_mark_eV": -13.3, "upper_mark_eV": -11.0}, "Ta 5d": {"electrons_per_atom": 2.3, "centre_eV": -5.97, "lower_mark_eV": -7.4, "upper_mark_eV": -4.2}, "Mo 4d": {"electrons_per_atom": 3.7, "centre_eV": -4.45, "lower_mark_eV": -7.2, "upper_mark_eV": -0.9}, "O 2p": {"electrons_per_atom": 5.0, "centre_eV": -4.58, "lower_mark_eV": -6.9, "upper_mark_eV": -2.9}}, "states_at_the_fermi_level_per_eV_per_atom": 0.025, "mean_states_per_eV_per_atom_in_ranges_from_the_fermi_level": {"−1.5 to 0 eV": 0.058, "−0.3 to 0 eV": 0.025, "0 to 0.3 eV": 0.026, "0 to 1.5 eV": 0.078}, "shares_at_the_fermi_level_percent": {"Mo 4d": 56, "O 2p": 35, "Ta 5d": 4, "Ba 5d": 2, "the rest": 3}, "states_at_the_fermi_level_per_eV_per_atom_of_its_element": {"Ba 5d": 0.003, "Ta 5d": 0.006, "Mo 4d": 0.31, "O 2p": 0.013}}, "structure": {"cell": {"a": 12.681, "c": 3.954}, "sites": [["Ba", "2a", 0, 0, 0], ["Ba", "4g", 0.1692, 0.6692, 0], ["Ta", "8j", 0.0736, 0.2153, 0.5], ["Mo", "2c", 0, 0.5, 0.5], ["O", "2d", 0, 0.5, 0], ["O", "4h", 0.283, 0.783, 0.5], ["O", "8i", 0.0811, 0.2052, 0], ["O", "8j", 0.0089, 0.6605, 0.5], ["O", "8j", 0.0663, 0.8598, 0.5]], "relaxed_in": "r²SCAN+U (U = 2.7 eV on Mo)", "starting_structure": "a calculated one from the Open Quantum Materials Database"}, "ground_state": {"method": "r²SCAN+U", "program": "our DFT code", "energy_above_hull_meV_per_atom": 17, "magnetic_order": "antiferromagnetic", "kind_of_order_is_decided_in_this_method": false}, "notes_on_the_results": {"notes": ["Within 1.5 eV of the Fermi level the density of states, per eV and atom and averaged over about 0.1 eV, is highest (0.23) at −1.20 eV. It stays above half of that from −1.33 to −1.07 eV. Unaveraged, it is under 0.002, as in a gap or a very light band, from about −2.30 to −1.35 eV.", "The remaining notes are on the crystal's structure and ground state.", "The magnetic order is undecided, since the lowest states are too close to rank with confidence.", "The electrons with a U may settle in several states, and this is the lowest that a search found in this cell.", "The ground state's Fermi level lies about 1.4 eV above a gap of about 1.0 eV, with 4 electrons between them for every 46 atoms.", "The crystal comes out as a metal with its U, which suits insulators: a U favours moments, and an order of charges or orbitals that would open a gap can be missed."]}, "run_times": {"this_property": ["Our DFT code, r²SCAN+U single point with density of states, 2 runs (46 atoms, 81 k-points, 612-point k-mesh for the density of states, spin-polarised): 10 to 11 min each on 16 vCPUs (Intel Xeon).", "Of these, the runs added for the analysis of the shells (methods run: r²SCAN+U) used 2.8 vCPU-hours.", "Of these, the runs added for the analysis of the Fermi level (methods run: r²SCAN+U) used 2.9 vCPU-hours.", "A calculation may also rest on runs that weren't added for it."]}}